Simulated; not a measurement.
{"material": "amorphous SiO₂/largely crystalline HfO₂ with an oxide layer of 50% Li and 50% U", "family": "dipole layers between amorphous silica and largely crystalline hafnia", "design": {"dopant": "Li", "codopant": "U", "share": 50}, "added_cations_1e14_per_cm2": {"Li": 3.63, "U": 3.63}, "method": "Learned potentials made this structure. NEP89 quenched the two films, and PET-MAD relaxed them, and then, with every mass set to 25 u, melted the middle of the stack at 5000 K, held it at 3200 K for 4.5 ps, cooled it to 1400 K in 9 ps and then to 100 K, and relaxed it. r²SCAN at 500 eV (PAW, Γ point, dipole correction) then relaxed it for up to 12 steps, towards 0.12 eV/Å. Atoms tagged 0 stayed where the potentials put them, and those tagged 2 moved as one body. The undoped stacks' and crystalline oxides' values were calculated beforehand in the DFT code, with the same PAW files. A threshold shift is the vacuum step of a blank, which is the same stack with a layer of HfO₂, less this stack's.", "check_against_measurements": "This method missed its check: for six elements, differences between mean shifts were 0.32 V off, where 0.25 was allowed and predicting no change gives 0.44. That supports a large change's direction, and not its size. The other quantities are unchecked. No measured shift was compared for Li. No measured shift was compared for U.", "limits": "There is no silicon channel, gate metal or fixed charge, and the layer was put at the interface by hand. The potentials have no explicit long-range electrostatics. PET-MAD's energies favour large dipoles more than r²SCAN's do, so it probably exaggerates differences between layers. The slab's free faces can set its gap. The melt's height is fixed by an assumed volume for each oxide, which the added thickness mostly repeats.", "note": "This is one small glass. Its step scatters from glass to glass by 0.6 to 1.2 V, depending on the layer, so only the mean of many is a prediction. A state's shares are as the DFT code divides it among the atoms, and another division would give other shares.", "zero_of_the_shifts": "The blank only adds HfO₂ to HfO₂, which should shift nothing, yet its vacuum step lies 0.26 ± 0.05 V from that of the stack with no layer, for an unknown cause. So the zero of these shifts is unsure by about that much, and those from the blank were mostly more negative than the measured ones.", "threshold_shift_of_all_cells_V": {"mean": -0.603, "standard_error": 0.077, "cells": 122, "mean_from_the_stack_with_no_layer": -0.338}, "r2SCAN": {"vacuum_step_hafnia_less_silica_eV": -1.571, "slab_gap_eV": 1.382, "highest_filled_state_shares": {"O": 0.93, "Si": 0.04, "Hf": 0.0, "Li": 0.02, "U": 0.02}, "lowest_empty_state_shares": {"O": 0.14, "Si": 0.0, "Hf": 0.01, "Li": 0.0, "U": 0.85}, "threshold_shift_V": -0.125, "largest_force_left_eV_per_angstrom": 0.157, "dopants": {"Li": {"effective_coordination_number": 3.49, "oxygen_bond_angstrom": 1.987, "share_of_its_oxygens_on_Si": 0.64, "share_of_its_oxygens_on_Hf": 0.36}, "U": {"effective_coordination_number": 5.01, "oxygen_bond_angstrom": 2.048, "share_of_its_oxygens_on_Si": 0.22, "share_of_its_oxygens_on_Hf": 0.7}}, "Si_O_Si_bridges": 42, "oxygens_on_one_Si": 12, "O_O_bonds": 0}, "structure_from_the_learned_potentials": {"cell_angstrom": [10.5, 10.5, 29.0], "elements": "O O O O O Si Si O O O O O O O Si O O Si O O O Si Si Si Si O O Si O O O Si O Si O O O O O O O Si O O O Si O Si O O Si Si O O Si O Si O O Si Si O O O Si O Si O O Si O Si O O O O Hf Hf O Hf Hf O O O O O O O O Hf O O Hf Hf O Hf O Hf Hf O O O Hf O Hf Hf O Hf O Hf O O O O Hf O Hf Hf O Hf O Hf O Hf O O O O O O O O O O O O O O O Hf Hf Hf O O O O Li O O U O Li Li U U O O Li U O O O O O O O", "tags": "0001000011000001111000010111010011111001001001101011111011010011100111102112122122111112222121222111112112221121221212221112111222121122212121121111111111111111111111", "positions_angstrom": [[8.595, 2.858, 5.383], [7.49, 2.323, 7.694], [4.572, 2.184, 7.978], [7.204, 6.462, 13.131], [8.938, 7.068, 8.635], [7.246, 3.088, 6.285], [4.482, 1.883, 6.389], [7.182, 4.684, 6.567], [5.547, 9.65, 16.291], [5.211, 10.409, 9.292], [0.291, 10.341, 8.048], [3.583, 8.041, 5.932], [9.866, 8.601, 6.342], [5.073, 6.066, 6.496], [10.054, 2.414, 5.986], [10.367, 4.223, 11.89], [3.924, 6.861, 10.593], [4.832, 1.514, 9.404], [5.828, 2.325, 10.318], [5.875, 2.416, 5.705], [7.478, 7.368, 6.533], [3.532, 6.531, 6.536], [8.811, 2.454, 8.616], [3.635, 7.987, 11.722], [6.568, 6.095, 7.07], [9.132, 3.705, 9.568], [3.268, 1.123, 9.899], [6.097, 3.274, 11.632], [2.935, 6.519, 8.056], [3.26, 4.551, 10.09], [10.207, 0.818, 5.648], [3.209, 9.513, 6.519], [3.737, 5.45, 12.679], [10.456, 10.433, 11.821], [9.056, 10.481, 12.685], [4.899, 2.854, 12.644], [8.86, 1.113, 9.496], [2.65, 5.409, 5.722], [6.499, 6.269, 8.691], [7.56, 3.212, 12.152], [4.184, 0.282, 6.144], [2.167, 3.931, 6.263], [0.828, 5.477, 9.681], [8.343, 9.506, 8.161], [10.048, 2.59, 7.596], [7.757, 6.701, 9.736], [1.579, 5.201, 14.029], [9.527, 10.202, 9.058], [8.718, 5.806, 10.714], [0.786, 3.398, 5.56], [3.204, 5.502, 14.217], [3.896, 2.839, 13.912], [10.078, 9.546, 10.448], [3.188, 9.254, 10.836], [4.194, 5.359, 11.145], [2.064, 4.099, 7.897], [3.622, 10.02, 9.507], [5.696, 4.799, 11.102], [1.741, 9.798, 5.924], [10.011, 4.791, 10.428], [8.673, 8.107, 7.366], [3.147, 9.31, 8.121], [0.399, 1.392, 11.448], [5.041, 8.097, 12.496], [6.636, 7.788, 12.386], [3.262, 2.797, 5.858], [2.335, 5.307, 8.968], [7.081, 7.745, 10.798], [0.939, 9.723, 12.923], [8.593, 9.506, 13.89], [7.157, 8.983, 13.34], [0.245, 10.005, 6.458], [3.902, 2.712, 23.55], [1.054, 2.969, 15.949], [6.616, 5.735, 15.797], [1.46, 2.711, 23.61], [9.033, 0.967, 19.418], [2.609, 4.461, 23.185], [9.109, 7.96, 21.596], [8.193, 6.515, 14.901], [0.021, 6.21, 22.086], [9.15, 9.716, 23.546], [5.013, 1.301, 17.834], [10.246, 6.169, 19.986], [0.848, 9.345, 15.99], [0.001, 0.981, 18.014], [2.514, 4.519, 17.771], [9.149, 2.715, 23.549], [6.708, 2.713, 23.603], [2.608, 0.96, 23.184], [6.389, 0.963, 21.785], [2.555, 2.633, 19.429], [7.855, 4.462, 23.177], [1.108, 2.791, 17.936], [1.46, 9.709, 23.609], [0.023, 2.712, 22.08], [9.112, 0.969, 21.592], [9.047, 4.485, 19.472], [1.136, 9.73, 18.221], [5.035, 2.738, 19.952], [10.278, 2.726, 19.883], [5.214, 4.444, 18.003], [2.608, 7.959, 23.186], [4.998, 9.723, 19.923], [6.488, 6.173, 17.693], [5.271, 6.213, 22.076], [6.385, 4.463, 21.786], [7.856, 7.962, 23.178], [2.577, 0.686, 17.556], [3.982, 0.317, 16.105], [3.861, 0.963, 21.598], [5.137, 7.576, 17.853], [6.709, 6.213, 23.602], [3.902, 9.715, 23.556], [7.384, 9.643, 16.925], [3.86, 7.967, 21.599], [9.026, 7.921, 19.515], [7.858, 0.963, 23.176], [1.137, 0.962, 21.794], [0.024, 9.71, 22.079], [4.933, 6.178, 19.994], [3.749, 4.461, 19.461], [2.486, 9.775, 19.712], [5.271, 2.712, 22.077], [7.76, 4.24, 17.797], [7.978, 9.583, 18.937], [10.279, 9.786, 19.978], [1.135, 4.463, 21.799], [1.462, 6.21, 23.617], [3.904, 6.213, 23.553], [9.756, 2.215, 13.988], [6.71, 9.713, 23.604], [7.812, 6.309, 19.288], [9.495, 8.137, 14.157], [9.106, 4.469, 21.593], [3.858, 4.467, 21.596], [9.15, 6.212, 23.557], [7.883, 7.682, 16.821], [1.137, 7.957, 21.797], [3.721, 0.908, 19.473], [5.27, 9.714, 22.08], [3.927, 8.018, 19.422], [10.47, 8.025, 18.169], [6.387, 7.964, 21.787], [2.562, 8.139, 17.78], [3.252, 6.811, 15.122], [2.131, 1.913, 11.47], [3.181, 9.512, 14.861], [2.407, 7.695, 12.748], [1.337, 6.289, 17.874], [2.402, 2.593, 13.336], [4.42, 7.9, 16.078], [9.074, 2.143, 12.006], [6.443, 2.744, 18.104], [1.482, 8.428, 14.455], [0.658, 6.524, 16.16], [7.775, 2.67, 19.746], [8.301, 4.875, 12.518], [0.426, 3.582, 14.031], [7.722, 1.207, 17.656], [8.358, 10.201, 15.323], [10.449, 4.475, 18.023], [2.44, 6.264, 19.557], [3.919, 4.193, 14.838], [9.266, 4.989, 14.47], [4.472, 1.731, 14.929]]}, "structure_after_r2SCAN": {"cell_angstrom": [10.5, 10.5, 29.0], "elements": "O O O O O Si Si O O O O O O O Si O O Si O O O Si Si Si Si O O Si O O O Si O Si O O O O O O O Si O O O Si O Si O O Si Si O O Si O Si O O Si Si O O O Si O Si O O Si O Si O O O O Hf Hf O Hf Hf O O O O O O O O Hf O O Hf Hf O Hf O Hf Hf O O O Hf O Hf Hf O Hf O Hf O O O O Hf O Hf Hf O Hf O Hf O Hf O O O O O O O O O O O O O O O Hf Hf Hf O O O O Li O O U O Li Li U U O O Li U O O O O O O O", "tags": "0001000011000001111000010111010011111001001001101011111011010011100111102112122122111112222121222111112112221121221212221112111222121122212121121111111111111111111111", "positions_angstrom": [[8.595, 2.858, 5.383], [7.49, 2.323, 7.694], [4.572, 2.184, 7.978], [7.357, 6.526, 13.129], [8.938, 7.068, 8.635], [7.246, 3.088, 6.285], [4.482, 1.883, 6.389], [7.182, 4.684, 6.567], [5.658, 9.5, 15.749], [5.303, 10.356, 9.17], [0.291, 10.341, 8.048], [3.583, 8.041, 5.932], [9.866, 8.601, 6.342], [5.073, 6.066, 6.496], [10.054, 2.414, 5.986], [10.396, 4.179, 11.808], [4.2, 6.865, 10.484], [4.952, 1.458, 9.344], [6.026, 2.23, 10.203], [5.875, 2.416, 5.705], [7.478, 7.368, 6.533], [3.532, 6.531, 6.536], [8.811, 2.454, 8.616], [3.791, 7.917, 11.647], [6.568, 6.095, 7.07], [9.097, 3.742, 9.525], [3.414, 1.076, 9.919], [6.203, 3.224, 11.489], [2.935, 6.519, 8.056], [3.291, 4.582, 10.073], [10.207, 0.818, 5.648], [3.209, 9.513, 6.519], [3.985, 5.446, 12.562], [10.5, 10.411, 11.773], [9.212, 10.533, 12.782], [4.918, 2.85, 12.395], [8.884, 1.122, 9.507], [2.65, 5.409, 5.722], [6.499, 6.269, 8.691], [7.612, 3.182, 12.14], [4.184, 0.282, 6.144], [2.167, 3.931, 6.263], [0.831, 5.494, 9.661], [8.343, 9.506, 8.161], [10.048, 2.59, 7.596], [7.76, 6.688, 9.721], [1.723, 5.198, 13.83], [9.527, 10.202, 9.058], [8.737, 5.818, 10.711], [0.786, 3.398, 5.56], [3.336, 5.458, 14.048], [3.977, 2.803, 13.699], [10.03, 9.524, 10.448], [3.358, 9.218, 10.817], [4.367, 5.345, 11.01], [2.064, 4.099, 7.897], [3.726, 9.984, 9.475], [5.845, 4.733, 10.897], [1.741, 9.798, 5.924], [10.006, 4.803, 10.375], [8.673, 8.107, 7.366], [3.147, 9.31, 8.121], [0.469, 1.36, 11.402], [5.12, 8.029, 12.552], [6.727, 7.805, 12.359], [3.262, 2.797, 5.858], [2.335, 5.307, 8.968], [7.098, 7.747, 10.767], [1.022, 9.571, 12.73], [8.642, 9.499, 13.879], [7.248, 9.085, 13.172], [0.245, 10.005, 6.458], [4.188, 2.738, 23.147], [1.271, 2.883, 15.676], [6.635, 6.228, 15.737], [1.746, 2.738, 23.208], [9.271, 0.95, 19.065], [2.896, 4.487, 22.782], [9.396, 7.987, 21.193], [8.404, 6.548, 14.869], [0.307, 6.236, 21.683], [9.437, 9.742, 23.143], [5.338, 1.176, 17.443], [10.554, 6.186, 19.535], [1.052, 9.381, 15.705], [0.241, 0.992, 17.666], [2.704, 4.545, 17.409], [9.436, 2.742, 23.146], [6.995, 2.739, 23.2], [2.895, 0.987, 22.781], [6.676, 0.99, 21.382], [2.828, 2.652, 19.077], [8.142, 4.489, 22.774], [1.324, 2.797, 17.639], [1.746, 9.736, 23.206], [0.309, 2.739, 21.677], [9.398, 0.995, 21.19], [9.294, 4.509, 19.102], [1.386, 9.761, 17.876], [5.335, 2.722, 19.516], [10.539, 2.761, 19.498], [5.413, 4.41, 17.607], [2.895, 7.986, 22.783], [5.269, 9.808, 19.556], [6.638, 6.232, 17.737], [5.557, 6.24, 21.673], [6.672, 4.49, 21.384], [8.142, 7.988, 22.775], [2.853, 0.666, 17.22], [4.137, 0.171, 15.69], [4.148, 0.99, 21.196], [5.668, 7.985, 17.722], [6.996, 6.24, 23.199], [4.189, 9.742, 23.153], [7.238, 9.533, 16.953], [4.147, 7.993, 21.196], [9.224, 7.936, 19.073], [8.145, 0.99, 22.773], [1.424, 0.988, 21.392], [0.311, 9.737, 21.676], [5.258, 6.183, 19.489], [3.951, 4.457, 19.066], [2.762, 9.78, 19.37], [5.558, 2.739, 21.674], [7.932, 4.346, 17.457], [8.132, 9.664, 18.867], [10.548, 9.8, 19.572], [1.422, 4.49, 21.396], [1.748, 6.237, 23.214], [4.191, 6.24, 23.15], [9.788, 2.274, 13.917], [6.996, 9.74, 23.201], [8.043, 6.232, 19.235], [9.556, 8.126, 14.066], [9.393, 4.495, 21.191], [4.144, 4.493, 21.193], [9.437, 6.238, 23.155], [8.223, 7.698, 17.08], [1.424, 7.983, 21.394], [4.001, 0.911, 19.081], [5.557, 9.74, 21.678], [4.151, 8.1, 19.065], [10.79, 8.042, 17.846], [6.673, 7.99, 21.384], [2.84, 8.127, 17.436], [3.422, 6.775, 14.958], [2.215, 1.867, 11.315], [3.235, 9.52, 14.361], [2.48, 7.515, 12.53], [1.54, 6.304, 17.561], [2.478, 2.566, 13.145], [5.104, 7.576, 15.472], [9.094, 2.092, 12.004], [6.681, 2.737, 17.727], [1.619, 8.327, 14.228], [0.732, 6.56, 15.864], [8.008, 2.706, 19.338], [8.299, 4.863, 12.531], [0.527, 3.573, 13.851], [7.908, 1.16, 17.373], [8.343, 9.989, 15.377], [10.662, 4.495, 17.617], [2.761, 6.265, 19.212], [4.024, 4.13, 14.664], [9.306, 4.95, 14.402], [4.618, 1.678, 14.648]]}, "run_times": ["melt and quench of 2 cells with the learned potential PET-MAD, 64 runs (166 atoms): 2,204 to 5,526 s each on 4 vCPUs (AMD EPYC, Intel Xeon).", "r²SCAN relaxation, 127 runs (166 atoms): 460 to 5,782 s each on 16 vCPUs (AMD EPYC, Intel Xeon).", "HSE06 single point, 4 runs (166 atoms): 668 to 1,312 s each on 16 vCPUs (AMD EPYC, Intel Xeon)."]}